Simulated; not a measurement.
{"formula": "C22H30N12O8Zn", "space_group": "P-1", "property": "relaxed structure and formation energy", "method": {"name": "r²SCAN+rVV10", "program": "dft", "known_error": "On molecular and organic crystals with hydrogen in our tests, none with a Hubbard U, it put 14 formation energies 0.1 eV per atom below their measured enthalpies, and made volumes 5% too small, on average. Its competing phases and elements may have used any of our builds. Put on one zero, their energies agreed within 0.13 meV per atom in nine of ten, but about one magnetic run in fifty ended in another state."}, "notes": ["The hull is built from a list of measured and predicted phases of these elements, in the same method. Most of those were relaxed by a learned potential and then loosely by DFT, which in a few left the potential's cell as it was.", "The formation energy leaves out zero-point energy, which matters with so much hydrogen.", "The cohesive energy is relative to free atoms, and not to free molecules.", "An organic compound can lie far above the hull and still keep, since its bonds change only over high barriers.", "The groups are judged by their atoms' distances, and leave out bonds to metals.", "A label such as C1 counts that element's sites, in the structure's order.", "The formation energy is relative to hcp Zn, graphite, O₂ molecules, N₂ molecules and H₂ molecules.", "Our list of phases has no other structure of this formula, so none was compared.", "In a crystal of molecules, the gap in r²SCAN+rVV10 was typically 35 to 45% narrower than by G₀W₀ in our tests."], "values": {"formation_energy_eV_per_atom": -0.307, "energy_above_hull_meV_per_atom": 187, "cohesive_energy_eV_per_atom": 4.71, "band_gap_eV": 3.6, "gap_is_direct": true, "least_direct_gap_eV": 3.6, "density_g_per_cm3": 1.69, "volume_Å3_per_atom": 8.83, "magnetic_order": "none", "covalent_groups_of_non_metals_per_formula_unit": {"C6H6N5O2": 2, "C5H5N": 2, "H2O": 4}, "dimensions_of_bonding": 0, "is_polar": false, "nearest_neighbours_Å": {"O–H": 0.98, "C–H": 1.08, "C–O": 1.22, "N–N": 1.31, "C–N": 1.33, "Zn–N": 2.11}, "neighbours": {"Zn": "2 N at 2.11 Å and 4 O (2 at 2.12 and 2 at 2.18 Å) [ZnN₂O₄ octahedron]", "C1 and C6": "3 H at 1.08 to 1.09 Å and 1 N at 1.46 Å", "C2 and C5": "1 H at 1.08 Å, 1 N at 1.34 Å and 1 C at 1.38 to 1.39 Å (N–C–C 123°)", "C3": "1 O at 1.23 Å, 1 N at 1.40 Å and 1 C at 1.42 Å", "C4, C7 and C10": "1 H at 1.08 Å and 2 C at 1.38 to 1.39 Å (C–C–C 119°)", "C8": "1 N at 1.35 Å and 2 C at 1.38 and 1.42 Å", "C9": "1 O at 1.22 Å and 2 N at 1.38 and 1.41 Å", "C11": "2 N at 1.33 and 1.36 Å and 1 C at 1.38 Å", "O1 and O3": "2 H at 0.98 to 0.99 Å (104° apart) and 1 Zn at 2.12 to 2.18 Å", "O2 and O4": "1 C at 1.22 to 1.23 Å", "N1": "2 C at 1.34 Å (118° apart) and 1 Zn at 2.11 Å", "N2": "3 C (1 at 1.40, 1 at 1.41 and 1 at 1.46 Å)", "N3 and N4": "1 C at 1.33 to 1.35 Å and 1 N at 1.31 to 1.35 Å (C–N–N 105 to 107°)", "N5": "2 N at 1.31 and 1.35 Å (112° apart)", "N6": "3 C (1 at 1.36, 1 at 1.38 and 1 at 1.46 Å)", "H1": "1 O at 0.98 Å, facing 1 O at 1.87 Å (O–H···O 166°)", "H2, H3, H4, H5, H7, H8, H11, H12, H13, H14 and H15": "1 C at 1.08 to 1.09 Å", "H6 and H9": "1 O at 0.99 Å, facing 1 N at 1.78 Å (O–H···N 170 to 173°)", "H10": "1 O at 0.99 Å, facing 1 N at 1.73 Å (O–H···N 171°)"}, "lowest_mixture_of_other_formulas": [{"formula": "NH4CH2O2N", "space_group": "Ibam", "share_of_atoms": 0.527, "formation_energy_eV_per_atom": -0.731, "structure_is_from": "the Materials Project"}, {"formula": "C", "share_of_atoms": 0.233}, {"formula": "NH3", "space_group": "P2_13", "share_of_atoms": 0.11, "formation_energy_eV_per_atom": -0.365, "structure_is_from": "the Materials Project"}, {"formula": "C3H6N6", "space_group": "P2_1/c", "share_of_atoms": 0.103, "formation_energy_eV_per_atom": -0.23}, {"formula": "ZnO", "space_group": "P6_3mc", "share_of_atoms": 0.027, "formation_energy_eV_per_atom": -1.665, "structure_is_from": "the Materials Project"}], "energy_above_that_mixture_meV_per_atom": 187}, "structure": {"cell": {"a": 8.295, "b": 8.636, "c": 9.464, "alpha": 79.82, "beta": 83.15, "gamma": 75.68}, "sites": [["Zn", "1a", 0, 0, 0], ["C", "2i", 0.0864, 0.3515, 0.6298], ["C", "2i", 0.1247, 0.6551, 0.9484], ["C", "2i", 0.2011, 0.2056, 0.4246], ["C", "2i", 0.2137, 0.4955, 0.9642], ["C", "2i", 0.2551, 0.7093, 0.1294], ["C", "2i", 0.3131, 0.7384, 0.4992], ["C", "2i", 0.3266, 0.4424, 0.0691], ["C", "2i", 0.3529, 0.1377, 0.3475], ["C", "2i", 0.3824, 0.307, 0.564], ["C", "2i", 0.3473, 0.5509, 0.1539], ["C", "2i", 0.4947, 0.843, 0.6228], ["O", "2i", 0.0328, 1.0008, 0.7677], ["O", "2i", 0.0601, 0.1965, 0.403], ["O", "2i", 0.2126, 0.0956, -0.0049], ["O", "2i", 0.3892, 0.3809, 0.661], ["N", "2i", 0.1447, 0.7608, 0.029], ["N", "2i", 0.2279, 0.2872, 0.5321], ["N", "2i", 0.3753, 0.9183, 0.7112], ["N", "2i", 0.3825, 0.0491, 0.2384], ["N", "2i", 0.4555, 0.9825, 0.7946], ["N", "2i", 0.4776, 0.7585, 0.5192], ["H", "2i", 0.0174, 0.0613, 0.2844], ["H", "2i", 0.0243, 0.6719, 0.4045], ["H", "2i", 0.0738, 0.4806, 0.627], ["H", "2i", 0.0338, 0.7011, 0.8689], ["H", "2i", 0.1062, 0.289, 0.739], ["H", "2i", 0.1543, 0.968, 0.7404], ["H", "2i", 0.1966, 0.4148, 0.8951], ["H", "2i", 0.2342, 0.8533, 0.4541], ["H", "2i", 0.2634, 0.0729, 0.088], ["H", "2i", 0.3081, 0.0614, 0.9246], ["H", "2i", 0.2555, 0.6941, 0.6029], ["H", "2i", 0.2697, 0.7991, 0.1906], ["H", "2i", 0.3287, 0.6507, 0.4266], ["H", "2i", 0.4, 0.3189, 0.0819], ["H", "2i", 0.4379, 0.5174, 0.2338]], "relaxed_in": "r²SCAN+rVV10", "before_relaxation": {"source": "a measured one from the Crystallography Open Database", "space_group": "P-1", "cell": {"a": 8.409, "b": 8.913, "c": 9.945, "alpha": 86.02, "beta": 86.98, "gamma": 66.68}, "sites": [["Zn", "1a", 0, 0, 0], ["C", "2i", 0.0626, 0.3481, 0.6304], ["C", "2i", 0.1393, 0.6335, 0.9564], ["C", "2i", 0.1964, 0.1953, 0.4288], ["C", "2i", 0.2309, 0.4668, 0.9774], ["C", "2i", 0.2787, 0.6894, 0.1269], ["C", "2i", 0.3353, 0.7356, 0.4885], ["C", "2i", 0.3505, 0.411, 0.079], ["C", "2i", 0.3544, 0.1286, 0.351], ["C", "2i", 0.3597, 0.3095, 0.5682], ["C", "2i", 0.3752, 0.5244, 0.155], ["C", "2i", 0.4996, 0.8473, 0.6187], ["O", "2i", 0.0314, 0.9834, 0.7853], ["O", "2i", 0.0601, 0.1814, 0.4089], ["O", "2i", 0.2121, 0.0668, 0.0095], ["O", "2i", 0.3555, 0.3893, 0.6637], ["N", "2i", 0.1608, 0.7448, 0.0297], ["N", "2i", 0.2115, 0.2825, 0.5363], ["N", "2i", 0.3712, 0.9239, 0.7058], ["N", "2i", 0.3953, 0.0346, 0.2418], ["N", "2i", 0.4405, 0.9952, 0.7905], ["N", "2i", 0.4953, 0.7563, 0.5142], ["H", "2i", 0.013, 0.0609, 0.263], ["H", "2i", 0.042, 0.6478, 0.4115], ["H", "2i", 0.0469, 0.4587, 0.6523], ["H", "2i", 0.0574, 0.671, 0.8866], ["H", "2i", 0.0835, 0.2775, 0.7132], ["H", "2i", 0.1304, 0.967, 0.7531], ["H", "2i", 0.2119, 0.392, 0.9234], ["H", "2i", 0.2493, 0.8393, 0.452], ["H", "2i", 0.2723, 0.044, 0.0774], ["H", "2i", 0.289, 0.048, 0.9493], ["H", "2i", 0.2899, 0.7025, 0.573], ["H", "2i", 0.2968, 0.7667, 0.1785], ["H", "2i", 0.3599, 0.6511, 0.4233], ["H", "2i", 0.4146, 0.2971, 0.0961], ["H", "2i", 0.4566, 0.4896, 0.225]]}}, "measured": ["Measured at 100 K: a = 8.409 Å, b = 8.913 Å, c = 9.945 Å, α = 86.02°, β = 86.98° and γ = 66.68° (Polyhedron, 2009; COD 1500035). The relaxed volume is 5.6% smaller. In the measured cell, the relaxed fractional coordinates put every atom but H within 0.29 Å of its measured place, and every H within 0.43 Å. A measured place of H is often rough, above all where it was found with X-rays, which hardly see H and put it too near the atom that it is bonded to."], "notes_on_the_results": {"notes": ["DFT reaches this structure both by itself and after a learned potential has taken the relaxation's first steps. No distortion of lower symmetry was looked for, except any that an order of spins or orbitals brings, so the crystal may be unstable against one.", "Its volume ends 6% smaller than in the measured structure from which it began. The calculation leaves out thermal and zero-point expansion.", "The strongest bonds, judged by their lengths, form separate ZnC₁₀O₄N₂H₁₈ and C₆H₆O₂N₅ groups, and the shortest contact between those is N–H at 1.73 Å. Between atoms other than H it is O–N at 2.72 Å.", "No moments survive from a start with parallel spins.", "The band gap is direct, at Γ. The valence bands are as high at the zone-boundary point k = (0, 0, 0.5), to within 0.01 eV. Here k is in the reciprocal axes of the conventional cell."]}, "run_times": {"relaxation_and_ground_state": ["The learned potential PET-MAD, first guess at the structure, which DFT may not use (73 atoms): 44 s on 4 vCPUs (Intel Xeon).", "r²SCAN+rVV10 single point, 2 runs (73 atoms, 18 k-points, spin-polarised): 13 to 31 s each on 16 vCPUs (Intel Xeon).", "r²SCAN+rVV10 relaxation, 5 runs (73 atoms): from 14 s (18 k-points, 2 steps) to 37 s (8 k-points, 15 steps) on 16 vCPUs, summing to 2.3 min.", "r²SCAN+rVV10 single point with band energies, 2 runs (73 atoms, 18 k-points): 30 s (bands at 29 k-points) and 46 s (bands at 78 k-points) on 16 vCPUs (Intel Xeon).", "Together these used 71 vCPU-minutes."]}}